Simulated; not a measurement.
{"formula": "CoBO3", "space_group": "R-3c", "property": "point defect", "of": {"defect": "Ge on B's site"}, "method": {"name": "r²SCAN supercell at one k-point, searched from several starting structures in PBEsol, corrected for its size, and set against HSE06's band edges", "program": "VASP 6.6.1, with our DFT code for the band edges and the permittivity, and pydefect 0.10.1 for the correction"}, "notes": ["Charges from +1 to −1 were calculated, in a supercell of 110 atoms whose images lie 9.5 Å apart. There, at one mean-value k-point, away from Γ, VASP relaxed eight defect structures with PBEsol, and then, with r²SCAN, the best at each charge that the defect held. A relaxation stops, often at its first step in the second functional, once it is predicted to gain under 4 meV more in the first or 8 meV in the second, and that gain is counted. One that runs out of steps may have up to 50 meV left. The size correction (after Kumagai and Oba) uses a static permittivity of 8.8.", "The remaining notes are on the crystal's structure and ground state.", "The gap in r²SCAN is typically 20 to 30% too narrow, by our tests."], "caution": "Some of these results are doubtful; see the notes after them.", "values": {"host_band_gap_eV": 3.27, "stable_charges": [1, 0], "transition_levels": [{"charges": "+1/0", "above_valence_band_eV": 1.56, "below_conduction_band_eV": 1.7}], "formation_energy_with_fermi_level_at_valence_band_top_eV": {"+1": 0.42, "0": 1.98}, "formation_energy_with_fermi_level_in_mid_gap_eV": 1.98, "growth_for_these_energies": {"chemical_potentials_from_elements_at_0_K_eV": {"Ge": -3.89, "B": -5.18}, "in_equilibrium_with": ["the phases into which the crystal would decompose, in its place", "solid B₂O₃ from the Materials Project", "solid Co₂O₃ (structure by analogy)", "solid Co₃O₄ from the Materials Project", "solid GeO₂ from the Materials Project"]}, "unpaired_electrons": {"+1": 0, "0": 3}}, "structure": {"cell": {"a": 4.448, "c": 13.652}, "sites": [["Co", "6b", 0, 0, 0], ["B", "6a", 0, 0, 0.25], ["O", "18e", 0.3086, 0, 0.25]], "relaxed_in": "r²SCAN", "starting_structure": "a calculated one from the Open Quantum Materials Database"}, "ground_state": {"method": "r²SCAN", "program": "our DFT code", "energy_above_hull_meV_per_atom": 42, "magnetic_order": "none"}, "notes_on_the_results": {"notes": ["Aligned by the mean electrostatic potential, HSE06's valence-band top lies 1.38 eV below r²SCAN's, and its conduction-band bottom 0.75 eV above r²SCAN's, whose gap is 1.14 eV with the supercell's settings. Unless it is said below, a deep level stays put while those edges move, so its depth changes by that edge's shift.", "At a charge of +1, it has 6 O at 1.76 to 2.04 Å, where B had 3 O at 1.37 Å, and lies 0.7 Å off the site. At a charge of 0, with three unpaired electrons and 84% of the atoms' spin on one Co, it has 6 O at 1.77 to 2.00 Å, where B had 3 O at 1.37 Å, and lies 0.7 Å off the site.", "By these energies the crystal can't form from O₂ at 1000 K and 1 bar (−1.10 eV for O), so, of the growths that its competing phases allow, the one that needs the least of that gas is taken, whether or not it is the best. These energies put the crystal 42 meV per atom above its competing phases of other formulas, so it is taken as level with them, which narrows the chemical potentials' range or fixes them.", "At a charge of −1 the extra electrons spread widely from each of the search's usual starting structures that settled in PBEsol, whose conduction band lies too low. So two distorted starting structures were relaxed again at a k-point where that band lies 0.09 eV higher. None gave a settled structure with those electrons localised in the gap. A DX centre isn't ruled out.", "The supercell's shape and volume were held, and the strain around this Ge reaches its images, so the formation energies may be too high or too low.", "Each charge's spin was chosen at a k-point that splits degenerate levels, and in PBEsol unless another came close there, so a higher one may be the true one. Only the nearest neighbours are listed, so longer bonds may be left out. The host's Co may turn high-spin beside a defect, which wasn't sought, so lower states may have been missed. HSE06 may make the gap of a non-magnetic compound of Co far too wide, as it does pyrite's by over 1 eV, so levels may lie nearer one edge or both than is given. The edges' error also passes into the formation energies of charged states, and of those with a shallow or localised carrier."], "on_the_method": {"known_error": "Twenty donors' levels were 0.15 eV from measured ones on average, but the seven deeper than 0.1 eV were 0.4 off and the worst 1.4; formation energies were 0.5 eV off for Schottky and Frenkel pairs, nearly all in halides, and a like calculation of neutral oxygen vacancies was 0.8 eV off."}}, "run_times": {"this_property": ["Our DFT code, r²SCAN single point (10 atoms, 100 k-points): 5 s on 4 vCPUs (Intel Xeon).", "Our DFT code, HSE06 single point with band energies (10 atoms, 200 k-points, bands at 2 k-points): 50 s on 16 vCPUs (Intel Xeon).", "Our DFT code, r²SCAN single point with band energies (10 atoms, 245 k-points, bands at 4 k-points): 5 s on 4 vCPUs (Intel Xeon).", "Our DFT code, r²SCAN DFPT Γ-point phonons, permittivity and Born charges with their ground state (10 atoms, 320 k-points, further k-points of its own for the field's response): 26 s on 16 vCPUs (Intel Xeon).", "pydefect, finite-size charge corrections, 6 runs: 2 to 3 s each on 4 vCPUs (AMD EPYC), summing to 15 s.", "Its runs, timed or not, include those on the perfect crystal, and any on an element, but not those behind its hull of competing phases."]}}